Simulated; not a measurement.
{"formula": "GaVO3", "space_group": "Cmcm", "property": "phonon spectrum", "method": {"name": "harmonic phonons by finite displacements in r²SCAN+U", "program": "The DFT code for the forces and phonopy 4.13 for the interpolation, with our own scripts for the force constants and sums", "known_error": "In our tests of r²SCAN on magnetic insulators, mostly with a U, the highest optical frequency at Γ, without any longitudinal shift, was typically 1% from the measured one and at worst 35% (17 crystals), and the entropy, which lacks the spins' part, up to 22% too low (4)."}, "notes": ["The force constants are from frozen waves at 12 distinct wavevectors, on a superlattice that is at least 12 Å across.", "Its magnetic state has less symmetry than its space group, as has any distortion that comes with it, which can split modes, and where it makes two kinds of one named point, the softer is listed.", "The LO–TO splitting is from Born charges and ε∞ found by perturbation theory with PBEsol+U, on the crystal as relaxed in PBEsol+U, with a U of 2.4 eV on V, so the longitudinal modes and the highest frequency are less sure than the rest.", "The optical frequencies at Γ are without the shift of the longitudinal modes.", "The sums over the modes are given whether or not the crystal survives to each temperature, and leave out anharmonicity, thermal expansion and the spins' part.", "An instability between the calculated wavevectors could be missed, as could a weak one to a uniform strain.", "The Debye temperature is that of a Debye spectrum with the same mean frequency, and can lie far from the usual one, which rests on the sound waves.", "The dispersion's lines are in the reciprocal axes of the conventional cell, and run from Γ up to the wave that doubles the primitive cell. A point with * is interpolated, which is least sure for the lowest branches, and can make a real mode imaginary. At ζ = 0 the longitudinal modes have their shift for that direction. The moments make some equivalent directions unlike. Each line is only one of those, and its indices don't say which.", "Wavevectors q are in the reciprocal axes of the conventional cell. After ≡ comes the shortest equivalent one.", "The remaining notes are on the crystal's structure and ground state.", "In our tests on oxides, the gap in r²SCAN with a U missed measured ones by 0.5 eV on average, and was about as often too wide as too narrow.", "r²SCAN+U can choose the wrong magnetic order, or give one to a crystal that really has none."], "caution": "The crystal's structure or ground state is in some doubt; see the notes after the results.", "values": {"has_imaginary_modes": false, "highest_frequency_cm-1": 766, "optical_frequencies_at_gamma_cm-1": [78, 161, 176, 181, 201, 248, 276, 303, 310, 343, 358, 362, 393, 411, 422, 451, 452, 474, 475, 569, 571, 619, 625, 639, 653, 726, 745], "highest_longitudinal_frequency_at_gamma_cm-1": 756, "frequencies_at_zone_boundary_cm-1": {"q = (1, 0, 0) ≡ (0, 1, 0)": [73, 89, 110, 114, 145, 187, 191, 216, 234, 249, 275, 284, 350, 355, 364, 398, 423, 441, 450, 469, 492, 516, 572, 584, 623, 639, 654, 675, 744, 766], "q = (0, 0, 1/2)": [78, 78, 120, 120, 183, 183, 191, 191, 246, 246, 333, 333, 355, 355, 413, 413, 426, 426, 448, 448, 453, 453, 590, 590, 646, 646, 687, 687, 728, 728], "q = (1, 0, 1/2) ≡ (0, 1, 1/2)": [93, 93, 151, 151, 188, 188, 200, 200, 258, 259, 289, 290, 341, 342, 410, 410, 440, 440, 447, 448, 463, 463, 584, 584, 646, 646, 699, 699, 717, 717], "q = (1/2, 1/2, 0)": [140, 170, 175, 182, 203, 228, 248, 255, 262, 292, 298, 324, 335, 341, 393, 395, 404, 409, 430, 451, 501, 540, 583, 613, 614, 615, 679, 682, 701, 730], "q = (1/2, 1/2, 1/2)": [154, 155, 180, 181, 243, 243, 249, 251, 294, 295, 316, 316, 358, 358, 382, 382, 386, 386, 462, 466, 501, 506, 592, 593, 614, 614, 678, 678, 714, 714]}, "dispersion_cm-1": {"(ζ, 0, 0)": {"ζ = 0": [0, 0, 0, 78, 161, 178, 181, 201, 248, 276, 303, 310, 343, 358, 362, 393, 411, 422, 452, 474, 475, 543, 569, 571, 619, 625, 639, 725, 726, 745], "ζ = 1/2*": [141, 162, 181, 182, 203, 237, 246, 255, 261, 287, 302, 319, 324, 366, 370, 398, 409, 413, 428, 451, 499, 541, 584, 613, 614, 614, 678, 682, 701, 731], "ζ = 1": [73, 89, 110, 114, 145, 187, 191, 216, 234, 249, 275, 284, 350, 355, 364, 398, 423, 441, 450, 469, 492, 516, 572, 584, 623, 639, 654, 675, 744, 766]}, "(0, ζ, 0)": {"ζ = 0": [0, 0, 0, 78, 161, 176, 181, 201, 248, 276, 303, 310, 345, 358, 362, 393, 422, 451, 452, 474, 475, 538, 569, 571, 625, 639, 653, 666, 745, 756], "ζ = 1/2*": [50, 63, 81, 109, 144, 165, 184, 221, 248, 251, 280, 325, 333, 356, 364, 395, 423, 447, 451, 472, 481, 529, 570, 577, 624, 639, 654, 671, 744, 762], "ζ = 1": [73, 89, 110, 114, 145, 187, 191, 216, 234, 249, 275, 284, 350, 355, 364, 398, 423, 441, 450, 469, 492, 516, 572, 584, 623, 639, 654, 675, 744, 766]}, "(0, 0, ζ)": {"ζ = 0": [0, 0, 0, 78, 161, 176, 201, 232, 248, 279, 303, 310, 343, 358, 393, 403, 411, 422, 451, 452, 474, 475, 571, 619, 625, 639, 653, 702, 726, 745], "ζ = 1/4*": [42, 61, 83, 119, 170, 178, 181, 224, 225, 291, 302, 327, 336, 378, 384, 411, 425, 426, 444, 445, 466, 470, 576, 607, 641, 647, 651, 706, 728, 734], "ζ = 1/2": [78, 78, 120, 120, 183, 183, 191, 191, 246, 246, 333, 333, 355, 355, 413, 413, 426, 426, 448, 448, 453, 453, 590, 590, 646, 646, 687, 687, 728, 728]}}, "density_of_states": {"bin_width_cm-1": 40, "percent_of_modes": [0, 1, 3, 5, 9, 7, 7, 8, 7, 6, 8, 7, 4, 2, 6, 5, 6, 6, 4, 0]}, "mean_frequency_cm-1": 400, "mean_frequency_by_element_cm-1": {"Ga": 253, "V": 291, "O": 486}, "debye_temperature_of_the_mean_frequency_K": 768, "widest_gap_cm-1": 0, "zero_point_energy_meV_per_atom": 74.4, "vibrational_free_energy_meV_per_atom": {"50 K": 74, "100 K": 74, "200 K": 67, "298 K": 54, "600 K": -19, "1000 K": -172}, "vibrational_entropy_J_per_K_mol_atoms": {"50 K": 0.5, "100 K": 2.8, "200 K": 9.4, "298 K": 15.8, "600 K": 30.3, "1000 K": 42.4}, "isochoric_heat_capacity_J_per_K_mol_atoms": {"50 K": 1.5, "100 K": 5.8, "200 K": 13.6, "298 K": 18.1, "600 K": 22.8, "1000 K": 24.1}, "isochoric_specific_heat_at_298_K_J_per_g_K": 0.537, "mean_on_site_force_constant_N_per_m": {"Ga": 362, "V": 285, "O": 249}, "rms_displacement_along_one_axis_at_298_K_Å": {"Ga": 0.063, "V": 0.056, "O": 0.069}, "rms_displacement_along_one_axis_at_0_K_Å": {"Ga": 0.036, "V": 0.036, "O": 0.051}, "rms_displacement_by_axis_at_298_K_Å": {"Ga": {"a": 0.066, "b": 0.056, "c": 0.066}, "V": {"a": 0.056, "b": 0.058, "c": 0.055}, "O": {"a": 0.069, "b": 0.065, "c": 0.073}}}, "structure": {"cell": {"a": 3.088, "b": 12.163, "c": 5.375}, "sites": [["Ga", "4c", 0, 0.0618, 0.25], ["V", "4c", 0, 0.3102, 0.25], ["O", "4c", 0, 0.4791, 0.25], ["O", "8f", 0, 0.169, 0.0056]], "relaxed_in": "r²SCAN+U (U = 1 eV on V)", "starting_structure": "a calculated one from the Alexandria database"}, "ground_state": {"method": "r²SCAN+U", "program": "dft", "energy_above_hull_meV_per_atom": 74, "magnetic_order": "antiferromagnetic"}, "notes_on_the_results": {"notes": ["The zone's boundary is listed only where a wave doubles the cell. The softest mode there has 78% of its kinetic energy on Ga and 16% on O, and moves the atoms mostly along a. Ga moves furthest.", "The spectrum has no gap wider than 6 cm⁻¹.", "The forces are those of its calculated antiferromagnetic order at 0 K.", "The remaining notes are on the crystal's structure and ground state.", "The crystal lies 74 meV per atom above another structure of this formula, one from our own calculations in space group C2/c."]}, "run_times": {"this_property": ["r²SCAN+U single point, 205 runs (spin-polarised): from 26 s (20 atoms, 144 k-points) to 1.8 min (40 atoms, 72 k-points) on 16 vCPUs, summing to 4.0 h.", "PBEsol+U single point, 4 runs (20 atoms, spin-polarised): from 9 s (3×3×3 k-mesh, light settings) to 22 s (60 k-points) on 4 vCPUs (AMD EPYC), summing to 57 s.", "PBEsol+U single point (20 atoms, 210 k-points, spin-polarised): 20 s on 16 vCPUs (AMD EPYC).", "PBEsol+U search for the lowest filling of the orbitals, 2 runs (20 atoms, 18 k-points, spin-polarised, light settings): 10 to 11 s each on 4 vCPUs (AMD EPYC).", "PBEsol+U relaxation (20 atoms, 60 k-points, spin-polarised, 6 steps): 14 s on 16 vCPUs (AMD EPYC).", "PBEsol+U single point with band energies, 2 runs (20 atoms, 210 k-points, spin-polarised): 17 s (bands at 25 k-points) and 28 s (bands at 236 k-points) on 16 vCPUs (AMD EPYC).", "PBEsol+U DFPT permittivity and Born charges with their ground state (20 atoms, 100 k-points, further k-points of its own for the field's response, spin-polarised): 42 s on 16 vCPUs (AMD EPYC).", "phonopy, phonon spectrum and thermal properties from given force constants (10 atoms): 5 s on 4 vCPUs (Intel Xeon).", "phonopy, phonon density of states from given force constants (10 atoms): 3 s on 4 vCPUs (Intel Xeon).", "phonopy, phonon dispersion from given force constants (10 atoms): 1 s on 4 vCPUs (Intel Xeon).", "Together these used 64 vCPU-hours."]}}